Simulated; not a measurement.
{"formula": "NH4TcO4", "space_group": "I4_1/a", "property": "effective masses", "method": {"name": "r²SCAN+rVV10 without spin–orbit coupling or phonons, as the bare bands' conductivity masses, averaged over each edge's carriers at 300 K", "program": "The DFT code and BoltzTraP2 26.3.1"}, "notes": ["A carrier's mass is the harmonic mean over directions.", "The distance to the next band is the least at one k-point, among the states within 0.1 eV of the edge.", "The remaining notes are on the crystal's structure and ground state.", "In a crystal of molecules, the gap in r²SCAN+rVV10 was typically 35 to 45% narrower than by G₀W₀ in our tests."], "structure": {"origin_choice": 2, "cell": {"a": 5.692, "c": 12.951}, "sites": [["N", "4a", 0, 0.25, 0.125], ["H", "16f", 0.1119, 0.1532, 0.1701], ["Tc", "4b", 0, 0.25, 0.625], ["O", "16f", 0.1195, 0.0348, 0.7013]], "relaxed_in": "r²SCAN+rVV10", "starting_structure": "a measured one from the Crystallography Open Database"}, "values": {"electron_mass_mₑ": 3.2, "electron_masses_by_direction_mₑ": {"in the ab plane": 2.4, "along c": 11}, "electron_density_of_states_mass_mₑ": 3.3, "effective_density_of_conduction_states_at_300_K_per_cm3": 1.5e+20, "conduction_bottom_at": "Γ", "distance_to_the_next_conduction_band_eV": 0.0, "hole_mass_mₑ": 6.5, "hole_masses_by_direction_mₑ": {"in the ab plane": 5.6, "along c": 9.6}, "hole_density_of_states_mass_mₑ": 12, "effective_density_of_valence_states_at_300_K_per_cm3": 9.9e+20, "valence_top_at": "Γ", "distance_to_the_next_valence_band_eV": 0.0}, "ground_state": {"method": "r²SCAN+rVV10", "program": "dft", "energy_above_hull_meV_per_atom": 97, "magnetic_order": "none"}, "notes_on_the_results": {"notes": ["Two bands meet at the valence top, to within 5 meV.", "The remaining notes are on the crystal's structure and ground state.", "Its volume ends 5% smaller than in the measured structure from which it began. The calculation leaves out thermal and zero-point expansion."], "on_the_method": {"known_error": "We have no test on crystals of molecules or on bands as narrow as its electrons' and holes', whose masses depend strongly on the functional, and whose real carriers often hop as small polarons."}}, "run_times": {"this_property": ["r²SCAN+rVV10 single point with band energies, 5 runs (20 atoms, 4×4×4 k-mesh): from 5 s (bands at 44 k-points) to 12 s (bands at 320 k-points) on 16 vCPUs (AMD EPYC), summing to 44 s.", "r²SCAN+rVV10 single point with band energies (20 atoms, 4×4×4 k-mesh, bands at 1 k-point): 6 s on 4 vCPUs (AMD EPYC).", "BoltzTraP2, band interpolation and Boltzmann transport (20 atoms, 10 bands, 481 irreducible k-points): 9 s on 4 vCPUs (AMD EPYC).", "Together these used 13 vCPU-minutes."]}}